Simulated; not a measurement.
{"formula": "CsCuMgF6", "space_group": "Imma", "property": "Bader charges", "method": {"name": "r²SCAN, with Bader's analysis of the density", "program": "our DFT code", "known_error": "In our tests on over 100 crystals, our DFT code's and VASP's mean charges of an element differed by 0.01 e in the median, and by about 0.3 e at most, in perchlorates, where our DFT code's match a calculation with all the electrons."}, "notes": ["Sites are numbered by element in the order of the structure's list, and are given only where an element's atoms differ by 0.05 e or more.", "A Bader charge is not an oxidation state: in a salt it's usually smaller, and in an alloy it also counts how the atoms share the space.", "Our own script averages the atoms' charges, and gives any maximum of the density on a bond between two like atoms of a non-metal or metalloid to those atoms.", "The remaining notes are on the crystal's structure and ground state.", "r²SCAN can choose the wrong magnetic order, or give one to a crystal that really has none."], "caution": "The crystal's structure or ground state is in some doubt; see the notes after the results.", "structure": {"cell": {"a": 7.201, "b": 7.209, "c": 10.2}, "sites": [["Cs", "4e", 0, 0.25, 0.6205], ["Cu", "4a", 0, 0, 0], ["Mg", "4c", 0.25, 0.25, 0.25], ["F", "4e", 0, 0.25, 0.3211], ["F", "4e", 0, 0.25, 0.941], ["F", "16j", 0.1864, 0.0481, 0.1233]], "relaxed_in": "r²SCAN", "starting_structure": "a calculated one from the Alexandria database"}, "values": {"mean_charges_e": {"Cs": 0.95, "Cu": 1.78, "Mg": 1.8, "F": -0.75}, "charges_of_unlike_sites_e": {"F1": -0.89, "F2": -0.65, "F3": -0.75}, "mean_basin_volumes_Å3": {"Cs": 36.1, "Cu": 6.9, "Mg": 4.4, "F": 14.2}}, "ground_state": {"method": "r²SCAN", "program": "our DFT code", "energy_above_hull_meV_per_atom": 0, "magnetic_order": "antiferromagnetic"}, "notes_on_the_results": {"notes": ["The remaining notes are on the crystal's structure and ground state.", "Without a U, the gap in r²SCAN of a compound with moments on an open d shell can be several times too narrow."]}, "run_times": {"this_property": ["Our DFT code, r²SCAN single point with Bader charges (18 atoms, 5×5×5 k-mesh, spin-polarised): 35 s on 16 vCPUs (Intel Xeon)."]}}